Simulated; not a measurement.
{"material": "amorphous Si₆₉N₁₆H₁₅ at 2.211 g/cm³", "family": "covalent amorphous films", "design": {"base": "Si", "second": "H", "second_percent": 15, "third": "N", "third_percent": 16, "fourth": null, "fourth_percent": 0, "packing": 92}, "nominal_atomic_percent": {"H": 15.0, "N": 16.0, "Si": 69.0}, "method": "One cell of this glass, which learned potentials quenched from the melt and DFT then relaxed. One cell's values scatter about the glass's. Springs hindered gas molecules from forming while it was hot, and where there is Si they also hinder any O from bonding to C or H. The density is an input. So fast a quench leaves far more dangling bonds than a real film has, and the composition may really crystallise or unmix. VASP then calculated the cells in r²SCAN+rVV10 at one k-point, without spin. A learned potential proposes how the ions follow a strain or a field, and directions in which it slides are pinned. That can leave one cell's modulus a fifth too high. The moduli are Voigt's averages, an upper bound. Neighbours are counted within 0.4 Å of the sum of their covalent radii but not across four-membered rings, and their means are over the atoms other than hydrogen. The mean bond length averages each kind of bond's median, and leaves out bonds to hydrogen. The formation energy is from the elements' crystals and molecules, with no correction. The electrons' responses are plain r²SCAN's. The spectrum is of independent electrons on a finer mesh, with the empty bands raised by HSE06's shift. The index is at 633 nm, from ε∞ in a finite field, with that spectrum's dispersion.", "check_against_measurements": {"summary": "Against measurements on deposited films, at their measured densities, this method's mean error, and its root-mean-square error in a change, were: Young's modulus 15% high and 31% (9 cases, and 4 with no value); index 31% high and 76% (10 cases, and 7 with no value); dielectric constant κ 4% low and 23% (13 cases, and 1 with no value). Over amorphous materials of all sorts, they were 1% high and 2% for 50 bond lengths, and 1% high and 13% for 53 coordination numbers. The index did no better than predicting no change. No formation energy or thermal conductivity was compared.", "properties": {"Young's modulus": {"bar": "missed, with an error in a change of 31%, against a bar of 22% and 143% for predicting no change", "least_change_taken_as_resolved": "37%"}, "dielectric constant κ": {"bar": "missed, with an error in a change of 23%, against a bar of 15% and 40% for predicting no change", "least_change_taken_as_resolved": "27%"}, "mean bond length": {"bar": "missed, with an error in a change of 2.7% among films, against a bar of 2% and 22% for predicting no change", "least_change_taken_as_resolved": "4%"}, "mean coordination number": {"bar": "missed, with an error in a change of 13% (15% among films), against a bar of 10% and 69% for predicting no change", "least_change_taken_as_resolved": "17%"}}, "failed": {"refractive index": "an error in a change of 76%, against a bar of 3.5% and 18% for predicting no change"}}, "atoms_in_the_cell": {"H": 16, "N": 18, "Si": 76}, "density_g_per_cm3": 2.211, "youngs_modulus_gpa": 101.253, "mean_coordination": 3.798, "mean_bond_length_angstrom": 2.181, "formation_energy_ev_per_atom": -0.071, "pressure_gpa": -1.299, "bulk_modulus_gpa": 63.098, "shear_modulus_gpa": 41.074, "hse06_gap_between_levels_at_gamma_ev": 0.265, "failures": ["It gave no response to a field. Its gap in r²SCAN is under 0.25 eV, which is too narrow for a finite field."], "structure_from_the_learned_potential": {"cubic_cell_side_angstrom": 12.175, "positions_angstrom": {"H": [[6.701, 4.375, 2.053], [1.756, 5.016, 2.864], [2.37, 2.489, 6.387], [1.213, 10.355, 0.265], [1.575, 8.347, 11.483], [2.953, 11.306, 11.216], [3.538, 5.736, 4.753], [3.821, 0.475, 8.832], [3.375, 7.078, 0.241], [0.227, 3.331, 8.392], [1.21, 7.306, 3.431], [5.66, 0.764, 11.841], [2.222, 9.124, 8.766], [1.422, 4.478, 5.881], [0.899, 0.384, 5.256], [3.915, 8.796, 6.671]], "N": [[3.875, 0.65, 5.403], [12.007, 7.096, 0.838], [2.195, 3.192, 1.012], [0.777, 8.265, 6.817], [5.415, 4.429, 12.041], [6.118, 5.717, 4.369], [11.85, 9.561, 9.166], [4.261, 4.331, 2.702], [11.926, 10.143, 5.111], [2.39, 10.544, 4.544], [1.268, 11.047, 7.241], [2.48, 2.604, 3.773], [1.415, 8.094, 4.038], [5.45, 6.595, 1.708], [11.864, 4.236, 1.255], [11.927, 2.238, 11.49], [10.935, 7.63, 4.663], [4.603, 3.471, 5.467]], "Si": [[3.361, 11.889, 4.026], [9.412, 6.615, 9.207], [0.66, 7.173, 11.474], [11.047, 8.528, 1.246], [0.396, 10.212, 1.511], [5.125, 11.898, 6.256], [8.782, 3.341, 0.575], [1.947, 1.13, 2.92], [2.426, 1.418, 9.101], [8.845, 0.528, 7.876], [11.723, 1.254, 2.822], [5.409, 4.879, 1.538], [3.031, 1.645, 0.906], [7.072, 9.204, 7.46], [8.126, 1.74, 4.201], [9.521, 0.164, 10.092], [10.947, 11.882, 1.323], [1.82, 5.204, 10.943], [6.252, 7.039, 3.201], [9.771, 4.204, 9.259], [2.318, 0.477, 11.256], [0.738, 3.54, 0.061], [7.456, 3.786, 9.279], [5.351, 1.271, 1.043], [10.304, 0.785, 4.588], [9.083, 5.54, 1.795], [5.095, 9.539, 6.141], [7.109, 4.583, 11.453], [11.281, 5.971, 4.201], [5.547, 9.072, 3.894], [8.267, 7.686, 2.306], [11.521, 7.804, 9.538], [11.571, 11.256, 9.724], [5.287, 3.458, 7.096], [6.277, 5.418, 8.018], [10.733, 3.237, 2.158], [3.322, 2.307, 5.269], [1.013, 9.521, 8.004], [0.023, 0.452, 11.632], [10.257, 10.593, 4.806], [0.089, 5.084, 6.143], [7.973, 6.982, 7.279], [5.444, 12.165, 8.606], [8.182, 10.731, 11.34], [4.653, 7.728, 0.633], [4.625, 4.812, 4.357], [4.606, 6.473, 9.316], [10.855, 1.317, 6.861], [4.985, 11.523, 2.341], [11.178, 3.521, 7.504], [8.605, 3.509, 5.66], [2.449, 5.644, 8.702], [1.094, 11.128, 5.537], [6.467, 10.142, 9.658], [0.588, 6.764, 7.706], [0.549, 0.264, 8.056], [0.175, 8.468, 5.206], [1.993, 9.483, 3.203], [4.16, 4.722, 10.816], [6.816, 1.843, 8.11], [7.044, 10.758, 3.135], [7.178, 11.989, 5.107], [4.048, 9.432, 2.094], [7.816, 6.916, 10.952], [7.589, 1.716, 1.828], [9.574, 4.516, 3.822], [5.707, 8.086, 10.655], [10.036, 8.598, 3.479], [10.239, 2.499, 10.975], [3.547, 3.499, 8.798], [8.587, 10.776, 6.544], [2.61, 3.854, 2.571], [7.322, 5.435, 5.603], [8.432, 11.697, 1.346], [11.419, 5.804, 1.785], [8.873, 8.576, 0.144]]}}, "structure_relaxed_by_dft": {"cubic_cell_side_angstrom": 12.175, "positions_angstrom": {"H": [[6.669, 4.299, 2.037], [1.696, 5.026, 2.879], [2.369, 2.46, 6.389], [1.211, 10.386, 0.269], [1.635, 8.319, 11.452], [2.955, 11.318, 11.163], [3.553, 5.796, 4.782], [3.733, 0.509, 8.754], [3.382, 6.993, 0.25], [0.241, 3.378, 8.444], [1.312, 7.244, 3.522], [5.697, 0.855, 11.76], [2.253, 9.176, 8.779], [1.458, 4.484, 5.924], [0.889, 0.407, 5.232], [3.908, 8.79, 6.678]], "N": [[3.907, 0.657, 5.362], [12.052, 7.095, 0.844], [2.186, 3.202, 1.01], [0.777, 8.284, 6.84], [5.384, 4.423, 12.03], [6.136, 5.699, 4.353], [11.859, 9.578, 9.178], [4.224, 4.364, 2.713], [11.94, 10.144, 5.108], [2.388, 10.573, 4.504], [1.257, 11.068, 7.228], [2.474, 2.601, 3.76], [1.42, 8.109, 4.046], [5.473, 6.569, 1.702], [11.865, 4.245, 1.243], [11.909, 2.221, 11.508], [10.942, 7.623, 4.697], [4.587, 3.484, 5.454]], "Si": [[3.378, 11.906, 3.974], [9.403, 6.612, 9.228], [0.682, 7.167, 11.472], [11.073, 8.513, 1.282], [0.396, 10.221, 1.514], [5.136, 11.906, 6.246], [8.753, 3.336, 0.581], [1.946, 1.14, 2.893], [2.379, 1.457, 9.078], [8.827, 0.542, 7.883], [11.732, 1.264, 2.839], [5.392, 4.849, 1.543], [3.033, 1.65, 0.892], [7.058, 9.198, 7.473], [8.116, 1.74, 4.194], [9.505, 0.169, 10.088], [10.946, 11.882, 1.356], [1.814, 5.182, 10.929], [6.269, 7.035, 3.193], [9.759, 4.18, 9.25], [2.307, 0.487, 11.237], [0.721, 3.536, 0.059], [7.431, 3.791, 9.245], [5.347, 1.252, 0.996], [10.298, 0.778, 4.595], [9.109, 5.535, 1.808], [5.074, 9.545, 6.134], [7.087, 4.548, 11.443], [11.329, 5.963, 4.222], [5.529, 9.053, 3.889], [8.293, 7.663, 2.341], [11.513, 7.825, 9.559], [11.56, 11.273, 9.727], [5.302, 3.483, 7.065], [6.248, 5.441, 8.011], [10.721, 3.231, 2.145], [3.31, 2.303, 5.253], [1.034, 9.547, 8.014], [0.017, 0.446, 11.657], [10.258, 10.586, 4.844], [0.119, 5.095, 6.161], [7.954, 6.96, 7.269], [5.41, 12.165, 8.611], [8.225, 10.7, 11.339], [4.645, 7.684, 0.639], [4.614, 4.842, 4.361], [4.583, 6.485, 9.318], [10.837, 1.343, 6.866], [4.996, 11.496, 2.281], [11.205, 3.537, 7.523], [8.648, 3.473, 5.684], [2.444, 5.666, 8.694], [1.099, 11.148, 5.516], [6.472, 10.122, 9.682], [0.586, 6.779, 7.727], [0.517, 0.28, 8.038], [0.185, 8.464, 5.225], [1.982, 9.485, 3.193], [4.139, 4.715, 10.802], [6.789, 1.842, 8.076], [7.037, 10.75, 3.141], [7.198, 11.982, 5.11], [4.029, 9.404, 2.085], [7.8, 6.894, 10.985], [7.572, 1.696, 1.828], [9.631, 4.522, 3.853], [5.694, 8.077, 10.666], [10.052, 8.593, 3.504], [10.203, 2.493, 10.991], [3.549, 3.525, 8.783], [8.598, 10.77, 6.57], [2.575, 3.878, 2.574], [7.36, 5.395, 5.556], [8.44, 11.679, 1.36], [11.448, 5.813, 1.805], [8.888, 8.539, 0.178]]}}, "run_times": ["melt and quenches on learned NEPs in LAMMPS, and an anneal on PET-MAD-S 1.6, 6 runs (109 to 110 atoms): 3,709 to 5,559 s each on 4 vCPUs (AMD EPYC).", "r²SCAN+rVV10 relaxation in VASP, 6 runs (109 to 110 atoms): 346 to 2,165 s each on 16 vCPUs (AMD EPYC, Intel Xeon).", "r²SCAN response to a field in VASP, 3 runs (109 to 110 atoms): 941 to 2,934 s each on 16 vCPUs (AMD EPYC, Intel Xeon).", "r²SCAN+rVV10 force constants in VASP, 3 runs (109 to 110 atoms): 469 to 869 s each on 16 vCPUs (AMD EPYC, Intel Xeon).", "r²SCAN+rVV10 elastic constants in VASP, 6 runs (109 to 110 atoms): 1,008 to 1,402 s each on 16 vCPUs (AMD EPYC).", "HSE06 levels in VASP, 4 runs (109 to 110 atoms): 116 to 123 s each on 16 vCPUs (AMD EPYC, Intel Xeon).", "r²SCAN optical spectrum in VASP, 4 runs (109 to 110 atoms): 347 to 648 s each on 16 vCPUs (AMD EPYC, Intel Xeon).", "r²SCAN response to a field in VASP, with no result: 108 s on 16 vCPUs (AMD EPYC)."]}